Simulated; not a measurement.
{"formula": "CsSn2Cl5", "space_group": "I4/mcm", "property": "Seebeck coefficient against doping and temperature", "of": {"carriers": "holes"}, "method": {"name": "Boltzmann equation at a constant relaxation time, on r²SCAN's bands with spin–orbit coupling and without rVV10", "program": "The DFT code and BoltzTraP2 26.3.1", "known_error": "In our only tests with gaps over 1 eV in r²SCAN, on three oxides and TiCoSb, whose gaps reach 2.2 eV, it fell short of all 14 measured coefficients, typically by a third."}, "notes": ["BoltzTraP2 interpolated the bands from 143 k-points that symmetry leaves distinct, and misses further points near the edges by about 3 meV.", "Each mass is that of one parabolic band with as many holes and the same conductivity or Seebeck coefficient.", "The values without an axis are for grains of all orientations side by side.", "While one sign of carrier conducts, the coefficient depends on how the relaxation time changes with energy, and not on its length. The second set of values has scattering in proportion to the density of states, which in doped crystals missed measurements by more, nearly always falling short, and sometimes had the wrong sign.", "The highest power factor is sought among the dopings of 10¹⁷ to 10²¹ per cm³ that give the coefficient the carriers' own sign, and leave the Fermi level within 0.5 eV of the gap.", "Doping only moves the Fermi level in the static crystal's bands, which is crude at 10²¹ per cm³. Phonon drag and polarons are left out, and whether the crystal can be so doped or so heated isn't calculated.", "The remaining notes are on the crystal's structure and ground state.", "The gap of a halide in r²SCAN+rVV10 is typically 25 to 35% too narrow, by our tests."], "structure": {"cell": {"a": 8.067, "c": 14.77}, "sites": [["Cs", "4a", 0, 0, 0.25], ["Sn", "8h", 0.1788, 0.6788, 0], ["Cl", "4c", 0, 0, 0], ["Cl", "16l", 0.1643, 0.6643, 0.3738]], "relaxed_in": "r²SCAN+rVV10", "starting_structure": "a measured one from the Crystallography Open Database"}, "values": {"net_doping_per_cm3": [1e+18, 1e+19, 1e+20, 1e+21], "seebeck_coefficient_microvolt_per_K": {"300 K": [686, 487, 290, 105], "600 K": [756, 557, 359, 164], "900 K": [784, 586, 387, 188]}, "seebeck_coefficient_with_scattering_by_density_of_states_microvolt_per_K": {"300 K": [638, 440, 243, 64], "600 K": [734, 536, 339, 156], "900 K": [785, 586, 389, 198]}, "seebeck_coefficient_by_axis_microvolt_per_K": {"a": {"300 K": [689, 490, 293, 110], "600 K": [762, 563, 365, 171], "900 K": [790, 591, 393, 193]}, "c": {"300 K": [671, 473, 275, 78], "600 K": [720, 521, 322, 118], "900 K": [745, 546, 347, 143]}}, "conductivity_over_relaxation_time_1e18_per_ohm_m_s": {"300 K": [0.01, 0.1, 0.99, 7.3], "600 K": [0.006, 0.06, 0.59, 5.0], "900 K": [0.0044, 0.044, 0.44, 3.9]}, "conductivity_over_relaxation_time_by_axis_1e18_per_ohm_m_s": {"a": {"300 K": [0.013, 0.13, 1.2, 9.1], "600 K": [0.0077, 0.077, 0.76, 6.6], "900 K": [0.0058, 0.058, 0.58, 5.2]}, "c": {"300 K": [0.0055, 0.055, 0.53, 3.6], "600 K": [0.0026, 0.026, 0.26, 2.0], "900 K": [0.0016, 0.016, 0.16, 1.3]}}, "fermi_level_below_the_valence_band_top_eV": {"300 K": [-0.15, -0.09, -0.03, 0.04], "600 K": [-0.36, -0.25, -0.13, 0.01], "900 K": [-0.59, -0.41, -0.23, -0.04]}, "conductivity_mass_in_electron_masses": {"300 K": [2.7, 2.8, 2.8, 3.9], "600 K": [4.7, 4.7, 4.8, 5.6], "900 K": [6.3, 6.4, 6.4, 7.2]}, "seebeck_mass_in_electron_masses": {"300 K": [4.4, 4.4, 4.4, 3.8], "600 K": [3.8, 3.8, 3.8, 3.5], "900 K": [3.2, 3.2, 3.1, 2.9]}, "highest_power_factor_over_relaxation_time_1e10_W_per_m_K2_s": {"300 K": 11, "600 K": 14, "900 K": 14}, "doping_at_that_power_factor_per_cm3": {"300 K": 4e+20, "600 K": 7e+20, "900 K": 9e+20}, "seebeck_coefficient_at_that_power_factor_microvolt_per_K": {"300 K": 184, "600 K": 190, "900 K": 198}, "gap_of_these_bands_eV": 3.23}, "ground_state": {"method": "r²SCAN+rVV10", "program": "dft", "energy_above_hull_meV_per_atom": 0, "magnetic_order": "none"}, "notes_on_the_results": {"notes": ["The bands have a gap of 3.23 eV, against a gap of 3.28 eV without spin–orbit coupling.", "Within 0.3 eV of their top, the valence bands have maxima at a point near k = (0.28, 0.28, 1) (4 valleys). Here k is in the reciprocal axes of the conventional cell. Valleys with a barrier of under 15 meV between them count as one."]}, "run_times": {"this_property": ["r²SCAN single point, 2 runs (16 atoms): 7 s (3×3×3 k-mesh) and 10 s (75 k-points) on 4 vCPUs (AMD EPYC).", "r²SCAN single point with band energies (16 atoms, 3×3×3 k-mesh, bands at 39 k-points): 9 s on 16 vCPUs (AMD EPYC).", "r²SCAN single point with band energies, 2 runs (16 atoms, 3×3×3 k-mesh): 9 s (bands at 6 k-points) and 17 s (bands at 26 k-points) on 4 vCPUs (AMD EPYC).", "r²SCAN+SOC single point with band energies, 3 runs (16 atoms, 3×3×3 k-mesh): from 15 s (bands at 12 k-points) to 58 s (bands at 92 k-points) on 16 vCPUs (AMD EPYC), summing to 2.0 min.", "BoltzTraP2, band interpolation and Boltzmann transport (16 atoms, 9 bands, 143 irreducible k-points): 3 s on 4 vCPUs (Intel Xeon).", "BoltzTraP2, band interpolation and search for valleys (16 atoms, 9 bands, 143 irreducible k-points): 2 s on 4 vCPUs (Intel Xeon).", "Together these used 37 vCPU-minutes."]}}